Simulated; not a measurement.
{"formula": "DyRh3B2", "space_group": "P6/mmm", "property": "surface energy and work function", "of": {"face": "(0 0 0 1)", "terminations": ["3 Rh, with DyB2 at 1.56 Å beneath it as cut", "DyB2, with 3 Rh at 1.56 Å beneath it as cut"]}, "method": {"name": "r²SCAN on a slab", "program": "our DFT code", "known_error": "In our r²SCAN tests, work functions were 0.2 eV too low on average and up to 0.7 (37 faces of 16 crystals), and five elements' mean surface energies within 21% of measurement; compounds' are untested."}, "notes": ["The surface stress is rough: in our test on one face of a metal, it went from 0.8 to 1.9 N/m with the mesh and the thickness.", "The cut breaks 23.9 Dy–Rh (3.11 Å), 23.9 Rh–B (2.20 Å), 11.9 Rh–Rh (3.11 Å) and 4.0 Dy–Dy (3.11 Å) bonds per nm², for the two new faces together.", "The slab's two sides differ, so its energy and stress are their means, and any pair of numbers is in the order of the terminations.", "The slab is bare and stoichiometric. A learned potential (PET-OMat) chose its cut and starting positions, from which r²SCAN relaxed it, with its middle held. A reconstruction may have been missed, and no other thickness was tried.", "The remaining notes are on the crystal's structure and ground state.", "Dy is calculated as trivalent, with its 4f electrons held in the core, so their moment and levels are left out. Its PAW file is pslibrary's, regenerated with an added f projector that was set by agreement with VASP."], "values": {"mean_surface_energy_J_per_m2": 2.21, "work_function_eV": [4.86, 2.7], "mean_tensile_surface_stress_averaged_over_directions_N_per_m": 1.9, "outer_atoms_move_out_from_slab_middle_A": [{"Rh": -0.26}, {"Dy": 0.24, "B": -0.07}]}, "structure": {"cell": {"a": 5.385, "c": 3.112}, "sites": [["Dy", "1a", 0, 0, 0], ["Rh", "3g", 0.5, 0, 0.5], ["B", "2c", "1/3", "2/3", 0]], "relaxed_in": "r²SCAN", "starting_structure": "a calculated one from the Materials Project", "slab": {"atoms": 60, "thickness_A": 15.6, "surface_cell": {"a": 5.39, "b": 9.33, "gamma": 90.0}}}, "ground_state": {"method": "r²SCAN", "program": "our DFT code", "energy_above_hull_meV_per_atom": 0, "magnetic_order_without_4f_moments": "none"}, "notes_on_the_results": {"notes": ["Relaxing forms new B–B bonds of 1.77 Å, and doubles the face's cell.", "Another cut of this face gives 2.23 J/m², as the mean of its two sides.", "Another cut of this face gives 2.3 J/m²."]}, "run_times": {"this_property": ["The learned potential PET-OMat, first guess at the structure, which DFT may not use (6 atoms): 9 s on 4 vCPUs (AMD EPYC).", "The learned potential PET-OMat, screening and relaxations of candidate slabs, 3 runs (at most 112 atoms): from 33 s (1 face) to 2.9 min (11 faces) on 16 vCPUs (Intel Xeon), summing to 4.6 min.", "Our DFT code, r²SCAN relaxation in a fixed cell, 6 runs (cell with vacuum): from 22 s (18 atoms, 84 k-points, 4 steps) to 1.9 min (72 atoms, 20 k-points, 7 steps) on 16 vCPUs (AMD EPYC), summing to 7.6 min.", "Our DFT code, r²SCAN single point, 8 runs: from 21 s (12 atoms, 1,386 k-points) to 2.5 min (60 atoms, 66 k-points, cell with vacuum) on 16 vCPUs (AMD EPYC), summing to 10 min.", "Our DFT code, r²SCAN single point, 2 runs (6 atoms): 46 s (2,592 k-points) and 49 s (2,772 k-points) on 4 vCPUs (AMD EPYC).", "Together these used 6.1 vCPU-hours.", "These runs were for 6 cuts of its faces together."]}}